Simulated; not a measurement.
{"molecule": "HfCl3(OH)", "what": "How trichloro(hydroxo)hafnium ionises, takes up an electron and breaks into ions, in the gas", "formula": "HCl3HfO", "ligands": {"OH": "hydroxo"}, "about": "Each species is calculated as one molecule in vacuum, in its lowest form found. Molecules are chosen to fill series, and some have never been made.", "series": ["The ions of MCl3(OH), in the gas", "The ions of Hf(OH)X3, in the gas", "The ions of HfCl3X, in the gas", "The ions of HfClₙ(OH), in the gas", "The ions of HfCl₄₋ₙ(OH)ₙ, in the gas", "Ions by the loss of Cl from MCl3(OH), in the gas", "Ions by the loss of X from Hf(OH)X3, in the gas", "Ions by the loss of Cl from HfCl3X, in the gas", "Ions by the loss of Cl from HfClₙ(OH), in the gas", "Ions by the loss of Cl from HfCl₄₋ₙ(OH)ₙ, in the gas", "Ions by the loss of OH from MCl3(OH), in the gas", "Ions by the loss of OH from Hf(OH)X3, in the gas", "Ions by the loss of X from HfCl3X, in the gas", "Ions by the loss of OH from HfClₙ(OH), in the gas", "Ions by the loss of OH from HfCl₄₋ₙ(OH)ₙ, in the gas"], "method": {"program": "PySCF 2.15.1, with density fitting. Our own code converges most of its orbitals, by direct minimisation, moves the atoms, and does some of its sums in a faster order.", "structures": "Relaxed in ωB97X-D3(BJ) and def2-TZVP (def2-SVP on C and H past 12 atoms), with core potentials beyond Kr, and with diffuse s and p functions for an anion. Differences of its forces gave the harmonic vibrations. Hirshfeld's charges and spins rest on spherical, spin-restricted Hartree–Fock atoms in their ground configurations, with fractional fillings.", "search": "A neutral's shapes, conformers and spins were searched with the learned potential OrbMol-v2, and then with DFT. Each ion was relaxed in its likely spins, first in def2-SVP, from the neutral's structure, from forms that the potential proposed and, with up to 8 atoms, from stretched and bent ones. It's the lowest form that any start reached, even if its bonds changed. Other isomers weren't searched for, and may lie lower.", "energies": "Differences of single points on those structures, with all electrons and scalar relativity (X2C), in x2c-TZVPPall with diffuse s, p and d functions (on H, x2c-TZVPall with a diffuse s). Each electronic state is the lowest found in ωB97X-D3(BJ), and the other methods start from it. Open shells are unrestricted, and so is a singlet where that was found to lower it. The main method is ωB97M-V, whose VV10 term is added after convergence, and B2GP-PLYP is a double hybrid. Each species has the spin that is lowest in ωB97M-V, unless all three other functionals put another lower. PBE0, and r²SCAN more so, tend to spread a hole or an extra electron too widely, which makes such ions too stable. An anion counts only if it holds its electron, in ωB97M-V and at its own structure, since the energy of one that doesn't depends on the basis.", "CCSD(T)": "On BHandHLYP's determinant of the same state, in x2c-QZVPPall with diffuse s to f functions (on H, x2c-TZVPPall with diffuse s and p). The empty orbitals are cut to the natural ones with fillings over about 10⁻⁴, and MP2 adds the rest. The valence is correlated, with the outer core of groups 1 to 12 and the filled d shell of groups 13 and 14. It isn't extrapolated to a complete basis.", "shared_terms": "Every method's value includes the same spin–orbit shift, from two-component X2C with Boettger's screening, in a split-valence basis, with 30% exact and 70% non-collinear Slater exchange, whose spin part is scaled where a transition metal's spin would otherwise change. In tests that scaling itself lowered a state by up to 0.14 eV (2% of an ionisation energy), and which states had it isn't recorded. The shift can also miss much of a degenerate level's lowering, which matters most in small radicals of heavy metals. Adiabatic values and thresholds are for 0 K, with the same unscaled zero-point energies. Vertical ones have none. An affinity is positive where the anion lies below the neutral.", "neutrals_whose_search_was_refined_in_PBE0-D3(BJ)_in_dft": ["HfCl3(OH)", "HfCl2(OH)", "HfCl3", "OH"]}, "checks_against_measurements": ["On 24 measured vertical ionisation energies of transition metals' compounds (d⁰ and d¹⁰ halides and oxides, metallocenes and two carbonyls), ωB97M-V is off by a mean of 0.22 eV (2.3%), which passes the limit of 5% that was set beforehand, as do its trends. It had no case like this one, so this counts as unchecked.", "On 23 measured adiabatic ionisation energies of transition metals' compounds (small oxides, carbonyls, Cp compounds and three monofluorides), ωB97M-V is off by a mean of 0.22 eV (2.9%), which passes the limit of 5% that was set beforehand, as do its trends. It had no case like this one, so this counts as unchecked.", "On 36 measured adiabatic electron affinities of transition metals' compounds (mostly oxides and carbonyls, with only two halides), ωB97M-V is off by a mean of 0.20 eV (9.8%), which passes the limit of 12% that was set beforehand, as do its trends. It had no case like this one, so this counts as unchecked.", "On 14 measured vertical detachment energies (two thirds of them of metal halides' closed-shell anions), ωB97M-V is off by a mean of 0.13 eV (2.7%), but that is too few to judge. It gave no value for 1 more. Its mean signed error is -2.0%, and its largest is 0.22 eV. Its differences between related molecules are 17% off, and 5 of the 5 that are clearly not zero have the right sign. The other methods' mean errors are PBE0-D3(BJ) 11.1% on 14, r²SCAN-D4 15.0% on 14, B2GP-PLYP-D3(BJ) 5.4% on 14, CCSD(T) 1.2% on 14.", "On 16 measured thresholds of dissociative ionisation (of halomethanes, three hydrides and three carbonyls), ωB97M-V is off by a mean of 0.25 eV (2.1%), which passes the limit of 3% that was set beforehand, as do its trends. It had no case like this one, so this counts as unchecked.", "Vertical affinities and the other thresholds have no check of their own."], "check_of_the_search": "120 of these molecules, of up to 25 atoms, were drawn at random and calculated again from other starts, with twice the search. Of 63 main-group ones, 59 kept their ionisation energies and adiabatic affinity within 0.05 eV (about 0.5% of an ionisation energy), and in 1 a value changed by over 0.2 eV or only one search found the ion. Of 57 with a transition metal, 54 kept their ionisation energies and adiabatic affinity within 0.05 eV (about 0.5% of an ionisation energy), and in none a value changed by over 0.2 eV or only one search found the ion.", "check_in_a_second_code": "Psi4 1.11 repeated ωB97M-V's single points for 56 small molecules drawn at random, from its own first guess and with no search for the electronic state. Of 99 adiabatic ionisation energies and affinities, 88 agree within 0.02 eV (about 0.2% of an ionisation energy, or 1% of an affinity), and 9 differ by over 0.1 eV. In 8 of those Psi4's total energies are the higher, as they would be if it stopped in a higher state. The median difference is 0.3 meV. ", "ionisation": {"vertical_ionisation_energy": {"eV": {"ωB97M-V": 11.66, "PBE0-D3(BJ)": 11.18, "r²SCAN-D4": 10.92, "B2GP-PLYP-D3(BJ)": 11.5, "CCSD(T)": 11.74}, "agreement": "They agree on its sign, and span 0.82 eV (7% of ωB97M-V's).", "of_which_eV": {"spin–orbit": -0.01}}, "adiabatic_ionisation_energy": {"eV": {"ωB97M-V": 11.06, "PBE0-D3(BJ)": 10.88, "r²SCAN-D4": 10.85, "B2GP-PLYP-D3(BJ)": 11.06, "CCSD(T)": 11.17}, "agreement": "They agree on its sign, and span 0.32 eV (3% of ωB97M-V's).", "of_which_eV": {"zero-point": 0.01, "spin–orbit": 0.01}}, "the_ion's_relaxation_from_the_neutral's_structure_in_ωB97M-V_eV": -0.62, "the_orbital_that_is_emptied_in_ωB97M-V": {"percent_on": {"Cl 3p": 100}, "rms_radius_Å": 2.4, "without_that_electron_it_is_a": "doublet"}}, "attachment": {"adiabatic_electron_affinity": {"eV": {"ωB97M-V": 0.66, "PBE0-D3(BJ)": 0.64, "r²SCAN-D4": 0.66, "B2GP-PLYP-D3(BJ)": 0.59, "CCSD(T)": 0.65}, "agreement": "They agree on its sign, and span 0.07 eV (11% of ωB97M-V's).", "of_which_eV": {"zero-point": 0.03, "spin–orbit": -0.04}}, "anion's_vertical_detachment_energy": {"eV": {"ωB97M-V": 2.14, "PBE0-D3(BJ)": 2.15, "r²SCAN-D4": 2.17, "B2GP-PLYP-D3(BJ)": 2.08, "CCSD(T)": 2.1}, "agreement": "They agree on its sign, and span 0.09 eV (4% of ωB97M-V's).", "of_which_eV": {"spin–orbit": 0.01}}, "the_extra_electron's_orbital_in_the_relaxed_anion_in_ωB97M-V": {"percent_on": {"Hf 5d": 58, "Hf 6s": 26, "Cl 3p": 7, "beyond the free atoms' filled and partly filled shells": 8}, "rms_radius_Å": 1.8, "without_that_electron_it_is_a": "singlet"}, "notes": ["At the neutral's structure, HfCl3(OH)⁻ isn't bound in these calculations, so no vertical affinity is given.", "With its dipole of 2.8 D in ωB97M-V, the neutral may hold an electron very weakly at its own structure, farther out than these bases reach."]}, "breaking": {"a_threshold_is": "The least energy that an electron has to bring, for two parts at rest in their lowest forms. An ion can appear later than that, since no barrier or rate of breaking is calculated, and attachment happens only at the molecule's resonances, which aren't calculated either. A negative threshold means that the step gives out energy. To break a bond into neutrals or an ion pair, an electron usually has to excite the molecule first, which can take several eV more than the energy given. Only the breaks that are listed were calculated, and another, such as one within a ligand or the loss of H2 or HX, may need less.", "breaks": [{"parts": [{"species": "HfCl2(OH)", "name": "dichloro(hydroxo)hafnium", "spins": {"HfCl2(OH)": "doublet", "HfCl2(OH)⁺": "singlet", "HfCl2(OH)⁻": "singlet"}, "in_ωB97M-V_eV": {"adiabatic ionisation energy": 7.33, "adiabatic electron affinity": 1.05}}, {"species": "Cl", "name": "chlorine atom", "spins": {"Cl": "doublet", "Cl⁺": "triplet", "Cl⁻": "singlet"}, "in_ωB97M-V_eV": {"adiabatic ionisation energy": 12.99, "adiabatic electron affinity": 3.59}}], "thresholds": [{"bond dissociation energy at 0 K": "HfCl3(OH) → HfCl2(OH) + Cl", "eV": {"ωB97M-V": 5.28, "PBE0-D3(BJ)": 5.22, "r²SCAN-D4": 5.28, "B2GP-PLYP-D3(BJ)": 5.29, "CCSD(T)": 5.25}, "agreement": "They agree on its sign, and span 0.07 eV (1% of ωB97M-V's).", "of_which_eV": {"zero-point": -0.04, "spin–orbit": -0.02}}, {"dissociative ionisation": "e⁻ + HfCl3(OH) → HfCl2(OH)⁺ + Cl + 2 e⁻", "eV": {"ωB97M-V": 12.62, "PBE0-D3(BJ)": 12.55, "r²SCAN-D4": 12.64, "B2GP-PLYP-D3(BJ)": 12.63, "CCSD(T)": 12.62}, "agreement": "They agree on its sign, and span 0.09 eV (1% of ωB97M-V's).", "of_which_eV": {"zero-point": -0.01, "spin–orbit": -0.04}, "dissociation_energy_of_HfCl3(OH)⁺_into_these_in_ωB97M-V_eV": 1.56}, {"dissociative ionisation": "e⁻ + HfCl3(OH) → HfCl2(OH) + Cl⁺ + 2 e⁻", "eV": {"ωB97M-V": 18.27, "PBE0-D3(BJ)": 18.19, "r²SCAN-D4": 18.3, "B2GP-PLYP-D3(BJ)": 18.18, "CCSD(T)": 18.15}, "agreement": "They agree on its sign, and span 0.15 eV (1% of ωB97M-V's).", "of_which_eV": {"zero-point": -0.04, "spin–orbit": 0.01}, "dissociation_energy_of_HfCl3(OH)⁺_into_these_in_ωB97M-V_eV": 7.21}, {"dissociative attachment": "e⁻ + HfCl3(OH) → HfCl2(OH)⁻ + Cl", "eV": {"ωB97M-V": 4.23, "PBE0-D3(BJ)": 4.26, "r²SCAN-D4": 4.4, "B2GP-PLYP-D3(BJ)": 4.23, "CCSD(T)": 4.08}, "agreement": "They agree on its sign, and span 0.32 eV (8% of ωB97M-V's).", "of_which_eV": {"zero-point": -0.07, "spin–orbit": -0.01}, "dissociation_energy_of_HfCl3(OH)⁻_into_these_in_ωB97M-V_eV": 4.89}, {"dissociative attachment": "e⁻ + HfCl3(OH) → HfCl2(OH) + Cl⁻", "eV": {"ωB97M-V": 1.7, "PBE0-D3(BJ)": 1.7, "r²SCAN-D4": 1.7, "B2GP-PLYP-D3(BJ)": 1.78, "CCSD(T)": 1.72}, "agreement": "They agree on its sign, and span 0.08 eV (5% of ωB97M-V's).", "of_which_eV": {"zero-point": -0.04, "spin–orbit": 0.02}, "dissociation_energy_of_HfCl3(OH)⁻_into_these_in_ωB97M-V_eV": 2.36}, {"ion pair": "e⁻ + HfCl3(OH) → HfCl2(OH)⁺ + Cl⁻ + e⁻", "eV": {"ωB97M-V": 9.03, "PBE0-D3(BJ)": 9.03, "r²SCAN-D4": 9.07, "B2GP-PLYP-D3(BJ)": 9.12, "CCSD(T)": 9.09}, "agreement": "They agree on its sign, and span 0.09 eV (1% of ωB97M-V's).", "of_which_eV": {"zero-point": -0.01, "spin–orbit": 0.0}}]}, {"parts": [{"species": "HfCl3", "name": "hafnium trichloride", "spins": {"HfCl3": "doublet", "HfCl3⁺": "singlet", "HfCl3⁻": "singlet"}, "in_ωB97M-V_eV": {"adiabatic ionisation energy": 7.78, "adiabatic electron affinity": 1.34}}, {"species": "OH", "name": "hydroxyl radical", "spins": {"OH": "doublet", "OH⁺": "triplet", "OH⁻": "singlet"}, "in_ωB97M-V_eV": {"adiabatic ionisation energy": 12.98, "adiabatic electron affinity": 1.7}}], "thresholds": [{"bond dissociation energy at 0 K": "HfCl3(OH) → HfCl3 + OH", "eV": {"ωB97M-V": 5.78, "PBE0-D3(BJ)": 5.63, "r²SCAN-D4": 5.67, "B2GP-PLYP-D3(BJ)": 5.81, "CCSD(T)": 5.8}, "agreement": "They agree on its sign, and span 0.18 eV (3% of ωB97M-V's).", "of_which_eV": {"zero-point": -0.12, "spin–orbit": 0.05}}, {"dissociative ionisation": "e⁻ + HfCl3(OH) → HfCl3⁺ + OH + 2 e⁻", "eV": {"ωB97M-V": 13.56, "PBE0-D3(BJ)": 13.38, "r²SCAN-D4": 13.45, "B2GP-PLYP-D3(BJ)": 13.56, "CCSD(T)": 13.6}, "agreement": "They agree on its sign, and span 0.22 eV (2% of ωB97M-V's).", "of_which_eV": {"zero-point": -0.1, "spin–orbit": 0.04}, "dissociation_energy_of_HfCl3(OH)⁺_into_these_in_ωB97M-V_eV": 2.5}, {"dissociative ionisation": "e⁻ + HfCl3(OH) → HfCl3 + OH⁺ + 2 e⁻", "eV": {"ωB97M-V": 18.76, "PBE0-D3(BJ)": 18.58, "r²SCAN-D4": 18.67, "B2GP-PLYP-D3(BJ)": 18.74, "CCSD(T)": 18.73}, "agreement": "They agree on its sign, and span 0.18 eV (1% of ωB97M-V's).", "of_which_eV": {"zero-point": -0.16, "spin–orbit": 0.05}, "dissociation_energy_of_HfCl3(OH)⁺_into_these_in_ωB97M-V_eV": 7.7}, {"dissociative attachment": "e⁻ + HfCl3(OH) → HfCl3⁻ + OH", "eV": {"ωB97M-V": 4.45, "PBE0-D3(BJ)": 4.43, "r²SCAN-D4": 4.57, "B2GP-PLYP-D3(BJ)": 4.48, "CCSD(T)": 4.36}, "agreement": "They agree on its sign, and span 0.21 eV (5% of ωB97M-V's).", "of_which_eV": {"zero-point": -0.13, "spin–orbit": 0.04}, "dissociation_energy_of_HfCl3(OH)⁻_into_these_in_ωB97M-V_eV": 5.11}, {"dissociative attachment": "e⁻ + HfCl3(OH) → HfCl3 + OH⁻", "eV": {"ωB97M-V": 4.08, "PBE0-D3(BJ)": 4.05, "r²SCAN-D4": 4.06, "B2GP-PLYP-D3(BJ)": 4.07, "CCSD(T)": 4.02}, "agreement": "They agree on its sign, and span 0.06 eV (1% of ωB97M-V's).", "of_which_eV": {"zero-point": -0.12, "spin–orbit": 0.05}, "dissociation_energy_of_HfCl3(OH)⁻_into_these_in_ωB97M-V_eV": 4.74}, {"ion pair": "e⁻ + HfCl3(OH) → HfCl3⁺ + OH⁻ + e⁻", "eV": {"ωB97M-V": 11.86, "PBE0-D3(BJ)": 11.8, "r²SCAN-D4": 11.84, "B2GP-PLYP-D3(BJ)": 11.83, "CCSD(T)": 11.82}, "agreement": "They agree on its sign, and span 0.06 eV (1% of ωB97M-V's).", "of_which_eV": {"zero-point": -0.1, "spin–orbit": 0.04}}]}], "notes": ["In ωB97M-V the lowest dissociative ionisation here is e⁻ + HfCl3(OH) → HfCl2(OH)⁺ + Cl + 2 e⁻, at 12.62 eV. It's the lowest in the other methods too.", "In ωB97M-V the lowest dissociative attachment here is e⁻ + HfCl3(OH) → HfCl2(OH) + Cl⁻, at 1.70 eV. It's the lowest in the other methods too."]}, "structures": [{"species": "HfCl3(OH)", "spin": "singlet", "in_ωB97X-D3(BJ)": {"parts": [{"part": "Hf", "count": 1, "Hirshfeld_charge_e": 0.72}, {"part": "Cl", "count": 3, "distances_Å": {"Hf–Cl": 2.334}, "Hirshfeld_charge_e": -0.19}, {"part": "OH", "count": 1, "distances_Å": {"Hf–O": 1.886}, "Hirshfeld_charge_e": -0.15}], "angles_degrees": {"Cl–Hf–Cl": [110], "Cl–Hf–O": [109]}, "zero_point_energy_eV": 0.436, "harmonic_wavenumbers_cm⁻¹": "98 100 106 147 150 248 258 386 395 395 740 4013", "atoms_Å": "Hf 0.000 0.000 0.000; Cl 0.335 -1.477 -1.776; Cl 0.075 2.198 -0.783; Cl -2.075 -0.416 0.984; O 1.357 -0.249 1.285; H 2.042 -0.370 1.937"}}, {"species": "HfCl3(OH)⁺", "spin": "doublet", "⟨S²⟩_in_ωB97M-V": 0.76, "starts_relaxed": {"by the learned potential": 24, "by DFT": 8}, "in_ωB97X-D3(BJ)": {"parts": [{"part": "Hf", "count": 1, "Hirshfeld_charge_e": 0.94, "Hirshfeld_spin": 0.0}, {"part": "Cl", "count": 1, "distances_Å": {"Hf–Cl": 2.283}, "Hirshfeld_charge_e": -0.08, "Hirshfeld_spin": 0.0}, {"part": "Cl", "count": 2, "distances_Å": {"Hf–Cl": 2.414}, "Hirshfeld_charge_e": 0.11, "Hirshfeld_spin": 0.5}, {"part": "OH", "count": 1, "distances_Å": {"Hf–O": 1.857}, "Hirshfeld_charge_e": -0.07, "Hirshfeld_spin": 0.0}], "angles_degrees": {"Cl–Hf–Cl": [67, 117], "Cl–Hf–O": [116]}, "zero_point_energy_eV": 0.449, "harmonic_wavenumbers_cm⁻¹": "60 84 95 141 189 281 372 384 438 493 797 3906", "atoms_Å": "Hf 0.000 0.000 0.000; Cl -0.132 -1.588 -1.635; Cl -1.094 2.107 -0.439; Cl -1.961 0.326 1.369; O 1.625 0.108 0.891; H 2.496 0.096 1.297"}}, {"species": "HfCl3(OH)⁻", "spin": "doublet", "⟨S²⟩_in_ωB97M-V": 0.75, "starts_relaxed": {"by the learned potential": 24, "by DFT": 9}, "in_ωB97X-D3(BJ)": {"parts": [{"part": "Hf", "count": 1, "Hirshfeld_charge_e": 0.37, "Hirshfeld_spin": 0.87}, {"part": "Cl", "count": 2, "distances_Å": {"Hf–Cl": 2.452}, "Hirshfeld_charge_e": -0.37, "Hirshfeld_spin": 0.04}, {"part": "Cl", "count": 1, "distances_Å": {"Hf–Cl": 2.43}, "Hirshfeld_charge_e": -0.35, "Hirshfeld_spin": 0.03}, {"part": "OH", "count": 1, "distances_Å": {"Hf–O": 1.979}, "Hirshfeld_charge_e": -0.28, "Hirshfeld_spin": 0.03}], "angles_degrees": {"Cl–Hf–Cl": [93, 96, 151], "Cl–Hf–O": [93, 96, 144]}, "zero_point_energy_eV": 0.41, "harmonic_wavenumbers_cm⁻¹": "50 81 96 110 142 247 292 310 313 409 604 3969", "atoms_Å": "Hf 0.000 0.000 0.000; Cl -0.698 -1.382 -1.901; Cl 1.611 1.256 -1.351; Cl -2.108 -0.157 1.200; O 1.156 0.064 1.605; H 2.104 0.182 1.643"}}], "run_times": ["ωB97X-D3(BJ) relaxations of a neutral species, with its vibrations, and its single points in four functionals and with spin–orbit coupling, and its ions at that structure, its Hartree–Fock orbitals and its dipole in small fields, in PySCF (6 atoms): 404 s on 8 vCPUs (AMD EPYC).", "CCSD(T) in a quadruple-zeta basis, in PySCF, 17 runs (4 to 6 atoms): 60 to 2,292 s each on 16 vCPUs (AMD EPYC, Intel Xeon).", "search over the ions' shapes, conformers and spins, with the learned potential OrbMol-v2, 3 runs (4 to 6 atoms): 16 to 42 s each on 4 vCPUs (AMD EPYC).", "ωB97X-D3(BJ) relaxations of a cation, with its vibrations, and its single points in four functionals and with spin–orbit coupling, in PySCF (6 atoms): 550 s on 8 vCPUs (Intel Xeon).", "ωB97X-D3(BJ) relaxations of an anion, with its vibrations, and its single points in four functionals and with spin–orbit coupling, in PySCF (6 atoms): 1,118 s on 8 vCPUs (AMD EPYC).", "ωB97X-D3(BJ) relaxations of a neutral species, with its vibrations, and its single points in four functionals and with spin–orbit coupling, and its ions at that structure, its Hartree–Fock orbitals and its dipole in small fields, in PySCF, 4 runs (1 to 5 atoms): 20 to 608 s each on 4 vCPUs (AMD EPYC).", "ωB97X-D3(BJ) relaxations of a cation, with its vibrations, and its single points in four functionals and with spin–orbit coupling, in PySCF, 4 runs (1 to 5 atoms): 14 to 466 s each on 4 vCPUs (AMD EPYC).", "ωB97X-D3(BJ) relaxations of an anion, with its vibrations, and its single points in four functionals and with spin–orbit coupling, in PySCF, 4 runs (1 to 5 atoms): 13 to 763 s each on 4 vCPUs (AMD EPYC).", "CCSD(T) in a quadruple-zeta basis, in PySCF, 6 runs (1 to 2 atoms): 6 to 10 s each on 4 vCPUs (AMD EPYC)."]}